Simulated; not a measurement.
{"formula": "La2Ir5Ge4", "space_group": "Fmmm", "property": "optical response and colour of a metal", "method": {"name": "r²SCAN", "program": "dft", "known_error": "In our tests on 21 metals, its reflectance near 633 nm missed the measured one by 4 percentage points in the median, but by 19 to 28 in copper, TiN and AuAl₂, and in an earlier test by 38 in VN."}, "notes": ["The spectrum is that of independent particles, without local fields or spin–orbit coupling. The free electrons' damping isn't calculated, but taken as 0.1 eV. The transitions between bands are smeared by 0.1 eV, and their lifetimes, which would smooth peaks and dips, are left out.", "A reflectance is a flat surface's at normal incidence, and the colour is that of its mirror reflection in daylight. They and ε are means over polarisations. The film is free-standing and has that mean ε, and the sunlight is AM1.5G. The sphere is far smaller than the wavelength, and a value for a range is a mean over photon energy.", "r²SCAN misplaces the f levels of La, so the transitions from or to them are unreliable.", "The lowest plasmon is taken as the first energy at which ε₁ rises through zero with an ε₂ under 2, or under 5 if that zero is sharp. The strongest peak of energy loss can lie far higher. Over 8 eV ε₁ often grazes zero, so the plasmon can be many eV wide, and another zero could have counted. Its energy hasn't been tested against measurement."], "structure": {"cell": {"a": 5.695, "b": 9.897, "c": 14.738}, "sites": [["La", "8i", 0, 0, 0.3725], ["Ir", "4a", 0, 0, 0], ["Ir", "8e", 0.25, 0.25, 0], ["Ir", "8f", 0.25, 0.25, 0.25], ["Ge", "16m", 0, 0.1615, 0.1285]], "relaxed_in": "r²SCAN", "starting_structure": "a calculated one from the Alexandria database"}, "values": {"unscreened_plasma_energy_of_free_electrons_eV": 3.63, "least_unscreened_plasma_energy_over_polarisations_eV": 2.39, "polarisation_of_plasmon_and_onset": "along c", "lowest_plasmon_eV": 15.77, "interband_onset_eV": null, "reflectance_percent": {"450 nm": 43, "550 nm": 48, "633 nm": 53, "650 nm": 55}, "permittivity_at_633_nm": {"ε1": 0.15, "ε2": 16}, "interband_ε2": {"0.5 eV": 80, "0.75 eV": 32, "1 eV": 16, "1.25 eV": 15, "1.5 eV": 17, "2 eV": 15, "3 eV": 11, "5 eV": 7.8}, "colour_CIELAB": {"L*": 75, "a*": 1, "b*": 6, "C*": 6}, "sunlight_absorbed_by_an_opaque_piece_percent": 46, "daylight_through_a_10_nm_film_percent": 30, "width_of_hyperbolic_range_eV": 0.31, "absorption_of_a_small_sphere_in_water_um2_per_um3": {"400 to 700 nm": 18, "700 to 1350 nm": 4.3}, "mean_interband_ε2_from_800_to_2500_nm": 26}, "ground_state": {"method": "r²SCAN", "program": "dft", "energy_above_hull_meV_per_atom": 71, "magnetic_order": "none"}, "notes_on_the_results": {"notes": ["The free electrons' plasma energy is 3.63 eV (2.4 along a, 2.4 along b and 5.3 along c). The plasmon is given for light polarised along c, where the crystal conducts best. That polarisation's ε₁ first rises through zero at 3.05 eV, but with an ε₂ of 8.9 that is too damped to count as a plasmon. The lowest zero that is sharp, or has little loss, is the plasmon at 15.77 eV.", "Up to 8 eV, the mean ε₂ of the transitions between bands has local peaks of 22 at 1.7 eV and 9.7 at 6.0 eV. For light polarised along c, the ε₂ of the transitions between bands is already over 1 at 0.3 eV, the lowest energy that is looked at, so no onset is given. A clear window, in which it stays under 1 just above the plasmon, is looked for only where the plasmon lies under 5 eV.", "At 633 nm, by axis, ε is 1.6 + 19i along a, 6.3 + 17i along b and −7.4 + 12i along c. Depending on the polarisation, it reflects 51% along a, 46% along b and 61% along c, a contrast of 15 points.", "The absorption of a small sphere of it in water has no strong, clear peak between 0.5 and 5 eV, but rises to 44 μm² per μm³ by 5 eV. The sphere's plasmon needs ε₁ near −3.5 and a small ε₂.", "From 1.13 eV to 1.44 eV the crystal is hyperbolic: ε₁ is negative for one polarisation and positive for another, and in both larger in size than ε₂. The loss matters least at 1.28 eV, where ε is 16 + 14i along a, 14 + 12i along b and −28 + 21i along c. Its lower end is set by the positive ε₁, and just beyond it ε is 11 + 12i along a. Its upper end is set by the positive ε₁, and just beyond it ε is 18 + 18i along a."]}, "run_times": {"this_property": ["r²SCAN single point with independent-particle optics (11 atoms, 324 k-points, 193 bands, k·p interpolation between the k-points): 5.0 min on 4 vCPUs (Intel Xeon)."]}}